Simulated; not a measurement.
{"formula": "Ba3Pt2ScO9", "space_group": "P-3m1", "property": "orbital make-up of the electronic states", "method": {"name": "r²SCAN, with Löwdin's projections of the states", "program": "our DFT code", "known_error": "In our tests on 61 crystals, our DFT code and VASP agreed within 0.05 eV on a centre and 1 point on a share nine times in ten, but another choice of orbitals often changes a share by 10 to 60% of itself, and typically moves a centre by 0.1 eV, or by 0.3 for an early metal's d and 0.7 for a metal's p."}, "notes": ["Our DFT code projects the states on free atoms' orbitals, made orthogonal by Löwdin's method, and our own script averages over energy, so counts and shares are approximate.", "A shell's centre is the mean energy of the middle 80% of its filled states, over all its element's atoms, and its marks are the means around their 10% and 90% points. Its count includes its share of the bonds, so a formally empty shell has one too.", "What a shell has below the lowest energy that is counted, as in the 2s bands of N, O and F, is left out, so its count can be short.", "Energies are from the Fermi level, and states are counted down to −12 eV, or −17 for Ba 5p. A shell may have gaps between its marks, so its centre is a mean and needn't be a level. Weight in a distant band can pull a mark far out, and the centre too.", "Densities of states are of both spins, and are converged to about 5%, except beside narrow peaks and in dips. Those at the Fermi level are averaged over about 0.1 eV, so beside a steep edge they take in its tail.", "The rest of the states lies in shells that aren't named, such as most elements' outer s, or in no orbital, as between the atoms. Most metals' empty p shells aren't projected on, so their neighbours' counts and shares take in part of that weight.", "The empty d shell of Ba is projected on for the shares, and not for the counts.", "The d shells of Ba and Sc are wide enough to take in part of the neighbours' states, so their weight in the filled states and at the Fermi level can be too high.", "These states are calculated without spin–orbit coupling, which would split Ba 5p and Pt 5d.", "The remaining notes are on the crystal's structure and ground state.", "Without a U, r²SCAN can turn an insulating oxide or halide with moments into a metal.", "r²SCAN can give a metal moments that are too large, or that the real one lacks, and can choose the wrong order."], "caution": "The crystal's structure or ground state is in some doubt; see the notes after the results.", "structure": {"cell": {"a": 5.752, "c": 7.056}, "sites": [["Ba", "1a", 0, 0, 0], ["Ba", "2d", "1/3", "2/3", 0.328], ["Pt", "2d", "1/3", "2/3", 0.8313], ["Sc", "1b", 0, 0, 0.5], ["O", "3e", 0.5, 0, 0], ["O", "6i", 0.1713, 0.8287, 0.6709]], "relaxed_in": "r²SCAN", "starting_structure": "a calculated one from the Alexandria database"}, "values": {"filled_shells": {"Ba 5p": {"electrons_per_atom": 5.9, "centre_eV": -10.94, "lower_mark_eV": -11.3, "upper_mark_eV": -9.4}, "Pt 5d": {"electrons_per_atom": 7.5, "centre_eV": -4.44, "lower_mark_eV": -6.9, "upper_mark_eV": -0.4}, "Sc 3d": {"electrons_per_atom": 1.3, "centre_eV": -3.47, "lower_mark_eV": -6.8, "upper_mark_eV": -1.5}, "O 2p": {"electrons_per_atom": 5.1, "centre_eV": -2.87, "lower_mark_eV": -6.1, "upper_mark_eV": -0.7}}, "states_at_the_fermi_level_per_eV_per_atom": 0.56, "mean_states_per_eV_per_atom_in_ranges_from_the_fermi_level": {"−1.5 to 0 eV": 0.64, "−0.3 to 0 eV": 0.81, "0 to 0.3 eV": 0.22, "0 to 1.5 eV": 0.11}, "shares_at_the_fermi_level_percent": {"O 2p": 58, "Pt 5d": 36, "Ba 5d": 3, "Sc 3d": 1, "the rest": 3}, "states_at_the_fermi_level_per_eV_per_atom_of_its_element": {"Ba 5d": 0.086, "Pt 5d": 1.52, "Sc 3d": 0.055, "O 2p": 0.54}}, "ground_state": {"method": "r²SCAN", "program": "our DFT code", "energy_above_hull_meV_per_atom": 57, "magnetic_order": "ferromagnetic"}, "notes_on_the_results": {"notes": ["Within 1.5 eV of the Fermi level the density of states, per eV and atom and averaged over about 0.1 eV, is highest (0.91) at −0.20 eV. It stays above half of that from −0.72 to +0.08 eV. Unaveraged, it is under 0.002, as in a gap or a very light band, from about +0.17 to +1.02 eV.", "The remaining notes are on the crystal's structure and ground state.", "The Pt ions lie on a symmetry axis and, by a rough count from the net moment, may have their d level partly filled. Uniform strains that split it led to no clearly lower state, but no run started from a Jahn–Teller distortion that alternates from ion to ion. So r²SCAN could have missed a gap that needs such a distortion, or an order of the orbitals or charges.", "The ground state's Fermi level lies about 0.2 eV below a gap of about 0.9 eV, with 1 hole between them for every 15 atoms.", "The moments vanish in a run with spin–orbit coupling, so the magnetic order that is given may exist only without it."]}, "run_times": {"this_property": ["Our DFT code, r²SCAN single point with density of states, 2 runs (15 atoms, 245 k-points, 1,690-point k-mesh for the density of states, spin-polarised): 39 to 51 s each on 16 vCPUs.", "Of these, the runs added for the analysis of the shells (methods run: r²SCAN) used 10 vCPU-minutes.", "Of these, the runs added for the analysis of the Fermi level (methods run: r²SCAN) used 14 vCPU-minutes.", "A calculation may also rest on runs that weren't added for it."]}}